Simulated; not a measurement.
{"formula": "C12H14N2O2S4", "space_group": "P2_1/c", "property": "spin–orbit splittings at the band edges", "method": {"name": "r²SCAN with spin–orbit coupling", "program": "dft", "known_error": "In our tests on 11 semiconductors with no atom heavier than tellurium, r²SCAN's split-off energies were typically 5% under the measured ones (in Carrier and Wei, arXiv:cond-mat/0403409), while its gaps are usually too narrow, and its spin splittings have had only one test against measurement (Sakano et al., arXiv:1205.3005)."}, "notes": ["The bands, and so the gap, were made self-consistent with spin–orbit coupling, with no atom moved.", "The crystal has an inversion, which with time reversal keeps every level twofold, so no band's spins are split.", "Coordinates of k are in the reciprocal axes of the conventional cell."], "caution": "The crystal's structure or ground state is in some doubt; see the notes after the results.", "structure": {"cell": {"a": 13.511, "b": 7.837, "c": 6.993, "beta": 102.59}, "sites": [["C", "4e", 0.0181, 0.0774, 0.2667], ["C", "4e", 0.1228, -0.0021, 0.2932], ["C", "4e", 0.1932, 0.1117, 0.2069], ["C", "4e", 0.3333, 0.5497, 0.6087], ["C", "4e", 0.3626, 0.0745, 0.4189], ["C", "4e", 0.4609, 0.5049, 0.921], ["H", "4e", -0.0139, 0.1097, 0.1136], ["H", "4e", 0.0353, 0.4914, 0.1855], ["H", "4e", 0.021, 0.195, 0.3519], ["H", "4e", 0.1186, 0.627, 0.7219], ["H", "4e", 0.1557, -0.0236, 0.4488], ["H", "4e", 0.167, 0.1232, 0.0485], ["H", "4e", 0.1995, 0.2393, 0.2715], ["O", "4e", 0.3421, 0.157, 0.5528], ["N", "4e", 0.2958, 0.043, 0.2421], ["S", "4e", 0.2731, 0.6068, 0.3887], ["S", "4e", 0.4609, 0.6046, 0.7012]], "relaxed_in": "r²SCAN+rVV10", "starting_structure": "a measured one from the Crystallography Open Database"}, "values": {"r²SCAN_gap_without_the_coupling_eV": 1.45, "r²SCAN_gap_with_the_coupling_eV": 1.45, "valence_top_at": "near k = (0.21, 0, 0.17)", "conduction_bottom_at": "zone-boundary point k = (0.5, 0, 0)", "valence_spin_splitting_meV": 0, "valence_spin_splitting_coefficient_α_eV_Å": 0, "conduction_spin_splitting_meV": 0, "conduction_spin_splitting_coefficient_α_eV_Å": 0}, "ground_state": {"method": "r²SCAN+rVV10", "program": "dft", "energy_above_hull_meV_per_atom": 174, "magnetic_order": "none"}, "notes_on_the_results": {"notes": ["Without the coupling, neither edge is a threefold level that lies clear of the other bands, so no split-off energy is given.", "The remaining notes are on the crystal's structure and ground state.", "Its volume ends 6% smaller than in the measured structure from which it began. The calculation leaves out thermal and zero-point expansion.", "In our tests on crystals of molecules, so narrow a gap in r²SCAN+rVV10 was typically 25 to 40% narrower than HSE06's, which may itself be too narrow."]}, "run_times": {"this_property": ["r²SCAN single point, 2 runs (68 atoms): 10 s (18 k-points) and 33 s (60 k-points) on 16 vCPUs (Intel Xeon).", "r²SCAN single point with band energies, 2 runs (68 atoms, 18 k-points): 28 s (bands at 60 k-points) and 30 s (bands at 22 k-points) on 16 vCPUs (Intel Xeon).", "r²SCAN+SOC single point with band energies (68 atoms, 18 k-points, with a search for the band edges over many further k-points): 22 s on 16 vCPUs (AMD EPYC).", "Together these used 33 vCPU-minutes."]}}